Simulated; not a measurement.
{"formula": "HfTi3O8", "space_group": "P-1", "property": "point defect", "of": {"defect": "N on O's site", "site": ["O", "2i", 0.0377, 0.0412, 0.3764]}, "method": {"name": "HSE06 supercell at one k-point, with the atoms held where r²SCAN left them after a search in PBEsol, and corrected for its size", "program": "VASP 6.6.1, with our DFT code for the band gap and the permittivities, and pydefect 0.10.1 for the correction", "known_error": "Only two deep acceptors' levels were checked, which were 0.06 and 0.13 eV deeper than measured."}, "notes": ["VASP then ran HSE06 on six of the defect's structures and on the perfect cell, with the atoms held. Those are the states that were stable in r²SCAN or might become so, and the hybrid hasn't tested any other charge. The valence-band top is the perfect cell's highest level, moved by r²SCAN's step from its k-point to the true top, and the gap of 4.1 eV is HSE06's by our DFT code. These values leave out spin–orbit coupling, which hardly changes the ground state's gap.", "In such a compound of Ti, HSE06's gap may be too wide as well as too narrow, and the levels' depths err with it.", "The remaining notes are on the crystal's structure and ground state.", "The gap in r²SCAN is typically 20 to 30% too narrow, by our tests."], "caution": "Some of these results are doubtful; see the notes after them.", "structure": {"cell": {"a": 4.891, "b": 5.16, "c": 9.853, "alpha": 91.16, "beta": 90.99, "gamma": 99.23}, "sites": [["Hf", "2i", 0.2148, 0.2923, 0.228], ["Ti", "2i", 0.2172, 0.2761, 0.7245], ["Ti", "2i", 0.2349, 0.7904, 0.5234], ["Ti", "2i", 0.2372, 0.7901, 0.0265], ["O", "2i", 0.0377, 0.0412, 0.3764], ["O", "2i", 0.0461, 0.0427, 0.8702], ["O", "2i", 0.0598, 0.5562, 0.3781], ["O", "2i", 0.0687, 0.5327, 0.881], ["O", "2i", 0.4231, 0.6312, 0.6524], ["O", "2i", 0.4411, 0.1368, 0.5934], ["O", "2i", 0.4409, 0.6567, 0.1605], ["O", "2i", 0.4441, 0.1448, 0.0863]], "relaxed_in": "r²SCAN", "starting_structure": "an ordered model of a disordered alloy, made by putting other elements into a structure from the Materials Project or the Crystallography Open Database and relaxing it with the learned potential PET-OMat"}, "values": {"host_band_gap_eV": 4.06, "stable_charges": [3, -1], "further_charges_may_be_stable": true, "transition_levels": [{"charges": "+3/-1", "above_valence_band_eV": 1.78, "below_conduction_band_eV": 2.28}]}, "ground_state": {"method": "r²SCAN", "program": "our DFT code", "energy_above_hull_meV_per_atom": 50, "magnetic_order": "none"}, "notes_on_the_results": {"notes": ["Charges from +3 to −1 were calculated, in a supercell of 96 atoms whose images lie 10.3 Å apart. There, at one mean-value k-point, away from Γ, VASP relaxed 16 defect structures with PBEsol, and then, with r²SCAN, the best at each charge that the defect held. A relaxation stops, often at its first step in the second functional, once it is predicted to gain under 4 meV more in the first or 8 meV in the second, and that gain is counted. One that runs out of steps may have up to 50 meV left. The size correction (after Kumagai and Oba) uses a static permittivity of 20 to 37 by axis. Of three sites it is on the one that is lowest at a charge of −1, by 0.02 and 0.31 eV in PBEsol. Its other charges were started only there, and on another site its levels may differ. Of the eight sites that O has, only three were calculated.", "As the Fermi level rises through the gap, the defect's charge goes from +3 to −1. (+3/−1) lies 1.78 eV above the valence-band top and 2.28 eV below the conduction-band bottom. It takes more than one electron at once (negative U), and there the charge +2 lies 0.48 eV higher, +1 lies 0.14 eV higher and 0 lies 0.65 eV higher.", "Counting from the valence-band top, the study from r²SCAN's energies, in the same gap, has (+3/−1) at 1.57 eV.", "At a charge of −1, it has 3 Ti at 1.95 to 2.12 Å, 1 Hf at 2.11 Å and 1 O at 2.44 Å, where O had 3 Ti at 1.97 to 2.26 Å, 1 Hf at 2.08 Å and 1 O at 2.40 Å. At a charge of +3, it has 2 O at 1.41 Å and 1 Ti at 2.12 Å, where O had 3 Ti at 1.97 to 2.26 Å, 1 Hf at 2.08 Å and 1 O at 2.40 Å, and lies 1.3 Å off the site, and one Ti atom has moved 1.0 Å away from the defect's site.", "No charge more positive than +3 was calculated, though it may reach one, so a level may be missing. Only the nearest neighbours are listed, so longer bonds may be left out."]}, "run_times": {"this_property": ["Our DFT code, r²SCAN single point (24 atoms, 40 k-points): 13 s on 4 vCPUs (AMD EPYC).", "Our DFT code, HSE06 single point with band energies (24 atoms, 50 k-points, bands at 5 k-points): 3.5 min on 16 vCPUs (AMD EPYC).", "Our DFT code, r²SCAN single point with band energies (24 atoms, 96 k-points, bands at 4 k-points): 9 s on 16 vCPUs (AMD EPYC).", "Our DFT code, r²SCAN DFPT Γ-point phonons, permittivity and Born charges with their ground state (24 atoms, 64 k-points, 64-point k-mesh for the density and further k-points of its own for the field's response): 1.7 min on 16 vCPUs (AMD EPYC).", "pydefect, finite-size charge corrections, 30 runs: 2 to 3 s each on 4 vCPUs, summing to 66 s.", "Its runs, timed or not, include those on the perfect crystal, and the semilocal search for the defect's structures."]}}